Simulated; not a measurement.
{"formula": "BaNiGa6", "space_group": "P4/mmm", "property": "Bader charges", "method": {"name": "r²SCAN, with Bader's analysis of the density", "program": "our DFT code", "known_error": "In our tests on over 100 crystals, our DFT code's and VASP's mean charges of an element differed by 0.01 e in the median, and by about 0.3 e at most, in perchlorates, where our DFT code's match a calculation with all the electrons."}, "notes": ["Sites are numbered by element in the order of the structure's list, and are given only where an element's atoms differ by 0.05 e or more.", "A Bader charge is not an oxidation state: in a salt it's usually smaller, and in an alloy it also counts how the atoms share the space.", "Our own script averages the atoms' charges, and gives any maximum of the density on a bond between two like atoms of a non-metal or metalloid to those atoms.", "Electrons between the atoms, as in an electride, count as an atom's unless the density has a maximum there."], "values": {"mean_charges_e": {"Ba": 1.15, "Ni": -0.54, "Ga": -0.1}, "charges_of_unlike_sites_e": {"Ga1": -0.41, "Ga2": 0.05}, "mean_basin_volumes_Å3": {"Ba": 24.8, "Ni": 15.3, "Ga": 18.8}}, "structure": {"cell": {"a": 4.354, "c": 8.075}, "sites": [["Ba", "1a", 0, 0, 0], ["Ni", "1b", 0, 0, 0.5], ["Ga", "2h", 0.5, 0.5, 0.1597], ["Ga", "4i", 0, 0.5, 0.3417]], "relaxed_in": "r²SCAN", "starting_structure": "a calculated one from the Open Quantum Materials Database"}, "ground_state": {"method": "r²SCAN", "program": "our DFT code", "energy_above_hull_meV_per_atom": 44, "magnetic_order": "none"}, "run_times": {"this_property": ["Our DFT code, r²SCAN single point with Bader charges (8 atoms, 576 k-points): 32 s on 4 vCPUs (AMD EPYC)."]}}